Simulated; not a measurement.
{"material": "amorphous Co₄₉Fe₂₃Ta₁₅Nb₁₃", "nominal_atomic_percent": {"Co": 49.0, "Fe": 23.0, "Nb": 13.0, "Ta": 15.0}, "how_its_cells_were_made": "The learned potential PET-OMat-S 1.0 cooled 4 melts of about 100 atoms (starting temperature 1900 to 2200 K) at 15 to 47 K/ps, with its pressure corrected to DFT's, to 45% of their starting temperature, and then to 300 K in a few ps. VASP, in r²SCAN at one k-point, with collinear spin from a ferromagnetic start, then relaxed each glass's atoms and volume at 0 K. So fast a quench leaves more disorder than a real glass has, and the composition may really crystallise or unmix.", "cell": "Number 3 of 4. One cell's values scatter about the glass's.", "atoms_in_the_cell": {"Co": 48, "Fe": 23, "Nb": 13, "Ta": 15}, "structure": {"method": "A learned potential's quench, relaxed in r²SCAN by VASP.", "cubic_cell_side_angstrom": 10.895, "positions_angstrom": {"Co": [[2.81, 3.64, 8.59], [10.22, 4.37, 6.31], [6.2, 9.32, 9.1], [5.5, 7.62, 10.47], [0.88, 6.89, 9.81], [6.55, 7.63, 1.83], [3.68, 5.59, 3.06], [2.74, 7.53, 3.94], [3.42, 1.32, 9.96], [2.0, 4.08, 6.52], [4.14, 3.38, 10.67], [2.45, 3.86, 1.45], [7.62, 2.02, 9.73], [7.88, 0.63, 5.39], [6.79, 9.36, 6.82], [10.56, 8.88, 8.95], [6.14, 9.75, 0.81], [6.87, 0.63, 7.72], [9.03, 0.88, 3.04], [1.06, 5.04, 3.02], [6.35, 3.38, 0.44], [9.43, 6.55, 9.68], [2.75, 1.5, 7.75], [2.36, 6.23, 7.95], [4.5, 8.76, 5.6], [2.22, 0.96, 3.08], [1.41, 0.03, 9.28], [6.91, 4.18, 9.02], [6.81, 6.93, 8.52], [7.83, 4.56, 5.33], [2.11, 8.67, 8.58], [4.09, 3.15, 6.29], [0.03, 8.7, 6.09], [6.08, 4.68, 6.93], [4.52, 7.83, 7.93], [4.72, 1.81, 4.05], [5.38, 4.34, 4.6], [9.71, 1.68, 0.62], [1.82, 9.62, 4.5], [0.0, 6.89, 7.53], [6.61, 0.17, 3.2], [0.63, 3.01, 4.78], [3.22, 7.26, 10.12], [9.39, 6.66, 5.64], [6.55, 9.04, 4.28], [9.94, 1.58, 9.11], [1.44, 9.01, 10.83], [5.24, 7.16, 3.87]], "Fe": [[4.79, 3.61, 2.24], [4.22, 7.85, 1.72], [5.68, 0.56, 10.01], [2.39, 8.13, 6.37], [2.04, 9.33, 2.14], [8.04, 8.32, 10.47], [9.12, 3.78, 10.02], [4.51, 5.62, 0.75], [5.54, 0.12, 5.57], [8.02, 7.12, 3.76], [10.36, 10.48, 10.68], [1.78, 0.58, 0.79], [8.54, 3.62, 1.44], [8.17, 10.6, 9.75], [8.52, 5.5, 7.68], [2.34, 5.04, 10.34], [10.39, 8.03, 0.64], [8.7, 8.1, 7.65], [6.37, 2.45, 5.87], [10.87, 10.51, 2.25], [8.87, 6.57, 1.61], [9.2, 2.52, 4.95], [1.27, 10.39, 7.03]], "Nb": [[4.42, 1.24, 1.54], [1.9, 6.75, 1.46], [4.32, 9.92, 3.26], [4.68, 5.4, 8.92], [5.27, 2.43, 8.32], [2.84, 3.5, 4.04], [8.49, 9.34, 2.03], [7.11, 2.64, 3.46], [10.78, 7.83, 3.37], [1.09, 2.55, 10.28], [8.84, 9.23, 4.98], [6.66, 5.29, 2.7], [10.7, 5.03, 0.7]], "Ta": [[7.35, 1.08, 1.06], [4.13, 10.36, 7.82], [9.63, 4.89, 3.67], [3.92, 5.89, 5.9], [0.45, 2.1, 7.18], [2.95, 0.82, 5.49], [1.05, 5.96, 5.3], [0.27, 4.66, 8.58], [6.73, 6.9, 5.95], [9.46, 10.74, 7.42], [8.44, 2.79, 7.44], [10.86, 0.44, 4.79], [7.25, 5.75, 10.79], [3.8, 9.71, 10.7], [0.24, 2.51, 2.44]]}}, "density": {"method": "The volume that VASP's r²SCAN gave after the learned potential's quench.", "known_error": "Against 31 measured amorphous metals it was 3% high on average, and its root-mean-square error in a change was 9%.", "g_per_cm3": 10.3}}